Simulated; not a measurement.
{"formula": "Mn7SiO12", "space_group": "I4_1/acd", "property": "relaxed structure and ground state", "method": {"name": "MS2", "program": "VASP 6.6.1", "in_general": "The crystal is relaxed with density functional theory in VASP, a plane-wave PAW code, using MS2, a meta-GGA functional, with spin. DFT starts from a learned potential's guess (PET-MAD or PET-OMat) where that lies near the starting structure, and from the starting structure too where the guess goes far. A few collinear magnetic orders are tried wherever a moment survives, and the relaxation keeps the starting symmetry unless such an order lowers it. All this is at 0 K, for perfectly ordered crystals, without zero-point energy, spin–orbit coupling, a Hubbard U or long-range dispersion forces. VASP gives the energies, forces and stresses, and our own optimiser moves the atoms and the cell, with the stress corrected for the finite cutoff. In our tests, runs on one structure settled in states up to 0.17 eV per atom apart, and volumes were up to 8% too small."}, "caution": "Some of these results are doubtful; see the notes after them.", "values": {"volume_Å3_per_atom": 10.33, "density_g_per_cm3": 4.86, "formation_energy_eV_per_atom": -2.035, "band_gap_eV": 0.33, "least_direct_gap_eV": 0.49, "magnetic_order": "ferrimagnetic", "net_spin_moment_μB_per_formula_unit": 3.0, "largest_atomic_spin_moment_μB": 4.12}, "structure": {"origin_choice": 2, "cell": {"a": 9.424, "c": 18.604}, "sites": [["Mn", "8b", 0, 0.25, 0.125], ["Mn", "16c", 0, 0, 0], ["Mn", "16e", 0.0346, 0, 0.25], ["Mn", "16f", 0.2314, 0.4814, 0.125], ["Si", "8a", 0, 0.25, 0.375], ["O", "32g", 0.0727, 0.1304, 0.9256], ["O", "32g", 0.1011, 0.0993, 0.6948], ["O", "32g", 0.1477, 0.0706, 0.0563]], "relaxed_in": "MS2", "starting_structure": "a measured one from the Crystallography Open Database", "before_relaxation": {"space_group": "I4_1/acd", "origin_choice": 2, "cell": {"a": 9.427, "c": 18.695}, "sites": [["Mn", "8b", 0, 0.25, 0.125], ["Mn", "16c", 0, 0, 0], ["Mn", "16e", 0.0337, 0, 0.25], ["Mn", "16f", 0.2326, 0.4826, 0.125], ["Si", "8a", 0, 0.25, 0.375], ["O", "32g", 0.078, 0.134, 0.9254], ["O", "32g", 0.105, 0.1003, 0.6961], ["O", "32g", 0.1452, 0.0734, 0.0568]]}}, "measured": ["Measured at an unlisted temperature: a = 9.427 Å and c = 18.695 Å (Miletich et al., Physics and Chemistry of Minerals, 1998; COD 9006542). The relaxed volume is 0.6% smaller. In the measured cell, the relaxed fractional coordinates put every atom within 0.07 Å of its measured place."], "notes_on_the_results": {"notes": ["Relaxed Mn₇SiO₁₂: space group I4_1/acd, 80 atoms in the primitive cell, 10.33 Å³ per atom, 4.86 g/cm³", "Neighbours: Mn1 has 8 O (4 at 2.15 and 4 at 2.53 Å). Mn2 and Mn4 have 6 O (4 at 1.86 to 1.97 and 2 at 2.25 to 2.26 Å) [MnO₆ octahedron, uneven bonds, angles 81 to 102°]. Mn3 has 6 O (2 at 1.89, 2 at 1.97 and 2 at 2.31 Å). Si has 4 O at 1.62 Å [SiO₄ tetrahedron]. O1 has 1 Si at 1.62 Å and 3 Mn (1 at 1.97, 1 at 2.26 and 1 at 2.31 Å). O2 has 4 Mn at 1.89 to 2.25 Å. O3 has 4 Mn (3 at 1.86 to 1.97 and 1 at 2.53 Å). The shortest Mn–Mn distance is 3.08 Å and Mn–Si 3.31 Å.", "Formation energy: −2.035 eV per atom, from antiferromagnetic distorted δ-Mn (space group I4/mmm, not its usual form), Si (space group Fd-3m) and O₂ molecules.", "Magnetism: undecided, since a doubled cell would be over our limit of 80 atoms, and so no order that alternates from cell to cell was tried. The results here are for the lowest order that was found without doubling the cell, which is ferrimagnetic, with a net moment of 3.00 μB per formula unit (μ₀M = 0.169 T). There too, the lowest states are too close to rank with confidence. Spins are opposed in all of the Mn1–Mn4 pairs at 3.08 Å and in all of the Mn2–Mn3 pairs at 3.11 Å. The moments within atomic spheres, whose radii are about 0.4 of each atom's shortest bond and so grow with it, are Mn1 −4.12, Mn2 −3.09, Mn3 3.12, Mn4 3.18, O1 0.07 μB.", "This is the lowest state found from 12 collinear starts. On the structure relaxed from parallel spins, rougher runs with fewer k-points give the states these energies in meV per Mn, by the share of pairs that are opposed: none of Mn1–Mn4 at 3.10 Å, all of Mn2–Mn3 at 3.11 Å, all of Mn2–Mn4 at 3.21 Å, all at 3.45 Å and all of Mn2–Mn3 at 4.68 Å, −9.3; half of Mn1–Mn4 at 3.10 Å, all of Mn2–Mn3 at 3.11 Å, half of Mn2–Mn4 at 3.21 Å, half at 3.45 Å and all of Mn2–Mn3 at 4.68 Å, −7.7; this order (all of Mn1–Mn4 at 3.10 Å, all of Mn2–Mn3 at 3.11 Å, all of Mn2–Mn4 at 3.21 Å, all at 3.45 Å and all of Mn2–Mn3 at 4.68 Å), −7.4; parallel, 0. With each relaxed and with the full k-points, this state lies 14.9 meV per Mn below parallel spins. The order that is lowest in the list has no final run to set against this one, so the pattern of the opposed spins is in doubt. In the rougher runs, another order has nearly this one's energy, and a gap in MS2 that is about 0.3 eV wider. The list leaves out further states, from −5.5 up.", "Band gap (MS2): 0.33 eV, from the top of the valence bands at the zone-boundary point k = (0, 0, 1) in the minority spin to the bottom of the conduction bands at Γ in the other. The least direct gap within one spin is 0.49 eV, at a point near k = (0, 0, 0.47). Here k is in the reciprocal axes of the conventional cell."], "on_the_method": {"caveats": ["The order that is lowest in the list has no final run to set against this one, so the pattern of the opposed spins is in doubt."]}}, "run_times": {"this_calculation": ["The learned potential PET-OMat, first guess at the structure, which DFT may not use (80 atoms): 14 s on 4 vCPUs (AMD EPYC).", "VASP, MS2 single point, 16 runs (80 atoms, spin-polarised): from 35 min (9 k-points, light settings) to 2.3 h (32 k-points) on 16 vCPUs, summing to 18 h.", "VASP, MS2 single point, 2 runs (80 atoms, spin-polarised): 86 min (32 k-points) and 1.7 h (4×4×4 k-mesh) on 32 vCPUs (AMD EPYC).", "The learned potential PET-OMat, finite-difference Hessian to precondition DFT's relaxation, 4 runs (80 atoms): 17 to 24 s each on 4 vCPUs (AMD EPYC), summing to 82 s.", "VASP, MS2 relaxation, 4 runs (80 atoms, 16 k-points, spin-polarised): from 2.2 h to 4.0 h (both of those: 4 steps) on 32 vCPUs, summing to 13 h.", "VASP, MS2 single point with band energies (80 atoms, 32 k-points, bands at 77 k-points, spin-polarised): 8.3 h on 32 vCPUs (AMD EPYC).", "Together these used 1067 vCPU-hours."]}}